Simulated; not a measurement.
{"material": "amorphous SiO₂/largely crystalline HfO₂ with an oxide layer of 50% Dy and 50% Lu", "family": "dipole layers between amorphous silica and largely crystalline hafnia", "design": {"dopant": "Lu", "codopant": "Dy", "share": 50}, "added_cations_1e14_per_cm2": {"Dy": 3.63, "Lu": 3.63}, "method": "Learned potentials made this structure. NEP89 quenched the two films, and PET-MAD relaxed them, and then, with every mass set to 25 u, melted the middle of the stack at 5000 K, held it at 3200 K for 4.5 ps, cooled it to 1400 K in 9 ps and then to 100 K, and relaxed it. r²SCAN in our DFT code at 500 eV (PAW, Γ point, dipole correction) then relaxed it for up to 12 steps, towards 0.12 eV/Å. Atoms tagged 0 stayed where the potentials put them, and those tagged 2 moved as one body. The undoped stacks' and crystalline oxides' values were calculated beforehand in our DFT code, with the same PAW files. A threshold shift is the vacuum step of a blank, which is the same stack with a layer of HfO₂, less this stack's. The learned potential is poor for open 4f shells, so it melted Y in place of Dy, and only the DFT relaxation tells the two apart. There Dy is trivalent, with its 4f electrons held in the core, so their levels are left out of the gap.", "check_against_measurements": "This method missed its check: for six elements, differences between mean shifts were 0.32 V off, where 0.25 was allowed and predicting no change gives 0.44. That supports a large change's direction, and not its size. The other quantities are unchecked. Measured with Dy alone, in other stacks: about −0.25 V from a 1 nm cap, of which an unknown share reached the interface (Van Elshocht et al., Journal of Vacuum Science and Technology B 27, 209, 2009). No measured shift was compared for Lu.", "limits": "There is no silicon channel, gate metal or fixed charge, and the layer was put at the interface by hand. The potentials have no explicit long-range electrostatics. PET-MAD's energies favour large dipoles more than r²SCAN's do, so it probably exaggerates differences between layers. The slab's free faces can set its gap. The melt's height is fixed by an assumed volume for each oxide, which the added thickness mostly repeats.", "note": "This is one small glass. Its step scatters from glass to glass by 0.6 to 1.2 V, depending on the layer, so only the mean of many is a prediction. A state's shares are as our DFT code divides it among the atoms, and another division would give other shares.", "caution": "Some of these results are doubtful; see the notes after them.", "zero_of_the_shifts": "The blank only adds HfO₂ to HfO₂, which should shift nothing, yet its vacuum step lies 0.26 ± 0.05 V from that of the stack with no layer, for an unknown cause. So the zero of these shifts is unsure by about that much, and those from the blank were mostly more negative than the measured ones.", "threshold_shift_of_all_cells_V": {"mean": -0.386, "standard_error": 0.072, "cells": 128, "mean_from_the_stack_with_no_layer": -0.121}, "r2SCAN": {"vacuum_step_hafnia_less_silica_eV": -0.246, "slab_gap_eV": 4.155, "highest_filled_state_shares": {"O": 0.94, "Si": 0.01, "Hf": 0.04, "Lu": 0.0, "Dy": 0.01}, "lowest_empty_state_shares": {"O": 0.71, "Si": 0.22, "Hf": 0.0, "Lu": 0.04, "Dy": 0.03}, "threshold_shift_V": -1.579, "largest_force_left_eV_per_angstrom": 0.096, "dopants": {"Dy": {"effective_coordination_number": 5.43, "oxygen_bond_angstrom": 2.236, "share_of_its_oxygens_on_Si": 0.33, "share_of_its_oxygens_on_Hf": 0.76}, "Lu": {"effective_coordination_number": 4.97, "oxygen_bond_angstrom": 2.178, "share_of_its_oxygens_on_Si": 0.63, "share_of_its_oxygens_on_Hf": 0.58}}, "Si_O_Si_bridges": 39, "oxygens_on_one_Si": 18, "O_O_bonds": 0}, "structure_from_the_learned_potentials": {"cell_angstrom": [10.5, 10.5, 29.0], "elements": "O Si O O O O O O Si Si O O O Si O O O Si O O Si O O O Si Si O Si Si Si Si O O O O O O Si Si O Si O Si O O O O O Si Si O O O Si O O O Si O O Si O Si O O Si Si O O O O O Hf O O O Hf O O O O O O O O O Hf O Hf O O O O O O O Hf O O O O O Hf O Hf O O O Hf O Hf Hf Hf O O O Hf O Hf Hf O O O Hf Hf O Hf O Hf O O Hf O O O Hf O Hf Hf Hf O Hf O O O Lu Dy O O O Dy O O O Dy O Lu O Lu O O O Dy Lu", "tags": "11000011000111110101000110110001100010001001010111000100100101010110100021211122221122221212212211122111121222221212111121122122212211111212211111111111111111111111", "positions_angstrom": [[5.212, 5.834, 15.929], [0.759, 1.144, 9.424], [7.84, 9.416, 5.816], [8.157, 5.403, 7.606], [1.144, 0.239, 6.063], [3.814, 4.537, 5.804], [6.778, 8.965, 10.531], [6.67, 0.962, 9.921], [5.002, 1.686, 6.339], [2.759, 5.348, 6.766], [5.724, 2.92, 5.593], [4.392, 10.144, 9.834], [3.386, 1.109, 11.905], [1.719, 2.053, 15.242], [4.714, 7.985, 14.028], [4.333, 1.108, 17.887], [7.448, 3.324, 9.114], [7.995, 9.063, 14.436], [1.737, 1.59, 8.185], [3.249, 9.044, 11.858], [8.158, 5.497, 5.978], [0.932, 2.723, 5.865], [3.029, 6.828, 6.185], [6.381, 4.332, 12.328], [8.145, 8.495, 11.355], [9.995, 9.21, 8.869], [9.466, 8.781, 10.368], [6.039, 4.445, 16.112], [6.322, 9.556, 6.382], [4.019, 7.942, 6.8], [8.679, 4.283, 8.656], [5.233, 5.713, 10.204], [8.052, 6.971, 11.754], [1.177, 5.092, 6.665], [6.14, 9.698, 8.0], [0.122, 8.522, 5.82], [3.777, 4.563, 11.933], [4.744, 5.787, 8.662], [5.435, 4.437, 6.047], [9.903, 0.354, 8.918], [5.23, 4.366, 11.233], [5.652, 0.36, 5.722], [0.051, 3.935, 6.443], [0.66, 4.342, 12.024], [9.838, 3.474, 7.838], [5.128, 3.087, 10.228], [8.956, 8.503, 7.856], [1.708, 0.098, 10.24], [3.174, 10.347, 10.902], [6.184, 2.341, 9.238], [4.578, 7.365, 8.237], [5.369, 8.294, 5.968], [9.338, 4.465, 5.489], [9.394, 0.77, 15.879], [8.583, 6.984, 5.578], [2.973, 9.179, 6.71], [2.492, 0.737, 14.802], [1.333, 9.26, 6.667], [5.412, 1.902, 7.884], [0.431, 2.364, 10.496], [9.041, 8.372, 6.234], [6.769, 9.664, 15.35], [1.845, 1.586, 6.565], [8.035, 1.666, 15.616], [5.596, 4.886, 7.609], [9.947, 3.598, 11.274], [5.999, 10.016, 9.58], [3.397, 1.702, 6.156], [8.136, 9.356, 12.814], [3.217, 5.222, 8.349], [0.969, 8.95, 8.224], [6.674, 5.241, 5.348], [6.548, 7.81, 23.225], [4.142, 2.54, 20.029], [0.004, 6.071, 23.598], [1.803, 4.655, 18.646], [0.334, 0.794, 19.459], [9.37, 2.436, 19.862], [2.446, 9.567, 23.646], [5.251, 9.559, 23.595], [2.765, 4.312, 21.822], [0.045, 4.323, 21.635], [0.127, 1.669, 15.407], [1.381, 2.503, 19.829], [2.447, 6.062, 23.64], [8.021, 0.813, 21.834], [6.547, 0.81, 23.222], [7.693, 9.564, 23.652], [0.131, 4.167, 19.544], [0.052, 0.814, 21.638], [7.156, 4.403, 14.901], [10.497, 2.574, 23.589], [2.77, 0.812, 21.83], [9.711, 6.08, 19.939], [5.302, 7.804, 21.637], [8.023, 7.817, 21.841], [2.815, 2.642, 18.356], [2.133, 5.833, 15.92], [2.256, 2.923, 16.46], [5.294, 4.309, 21.629], [2.441, 2.566, 23.64], [9.841, 5.558, 14.422], [5.673, 0.892, 16.13], [9.45, 0.567, 17.556], [3.0, 5.953, 17.636], [0.053, 7.828, 21.646], [4.182, 6.12, 19.958], [8.017, 4.318, 21.829], [3.885, 6.061, 22.112], [7.688, 2.564, 23.64], [9.135, 6.067, 22.125], [1.297, 4.316, 23.218], [5.546, 7.927, 15.879], [5.3, 0.806, 21.634], [5.614, 1.157, 14.055], [5.25, 6.055, 23.59], [5.489, 7.748, 19.476], [1.808, 3.172, 14.008], [5.523, 0.864, 19.531], [0.27, 7.944, 19.528], [5.246, 2.562, 23.588], [9.444, 7.975, 18.012], [6.687, 9.5, 19.774], [1.303, 7.817, 23.228], [1.298, 0.816, 23.223], [4.338, 7.645, 17.69], [3.886, 9.563, 22.117], [7.693, 6.06, 23.65], [9.13, 2.567, 22.115], [6.745, 6.095, 19.642], [0.003, 9.575, 23.609], [3.881, 2.563, 22.111], [1.792, 7.457, 18.365], [6.605, 2.638, 19.533], [4.195, 9.552, 19.866], [8.074, 9.485, 18.341], [1.972, 6.578, 13.159], [6.543, 4.311, 23.217], [1.193, 5.231, 14.276], [9.139, 9.567, 22.129], [2.771, 7.815, 21.834], [5.514, 4.4, 19.511], [4.417, 9.717, 16.075], [9.354, 9.665, 19.943], [1.38, 9.602, 19.766], [8.054, 5.8, 13.48], [3.768, 6.975, 12.392], [5.504, 2.912, 16.052], [9.291, 9.803, 15.156], [6.858, 7.935, 17.674], [2.93, 9.553, 18.065], [6.834, 4.528, 17.567], [9.466, 4.322, 17.939], [6.842, 0.616, 17.821], [3.982, 10.187, 13.767], [9.375, 4.595, 10.082], [7.168, 2.637, 13.677], [1.7, 0.866, 17.976], [8.301, 6.129, 18.154], [4.213, 4.271, 18.009], [7.607, 7.499, 14.736], [8.825, 3.048, 12.282], [8.102, 2.63, 17.964], [2.339, 3.012, 11.994]]}, "structure_after_r2SCAN": {"cell_angstrom": [10.5, 10.5, 29.0], "elements": "O Si O O O O O O Si Si O O O Si O O O Si O O Si O O O Si Si O Si Si Si Si O O O O O O Si Si O Si O Si O O O O O Si Si O O O Si O O O Si O O Si O Si O O Si Si O O O O O Hf O O O Hf O O O O O O O O O Hf O Hf O O O O O O O Hf O O O O O Hf O Hf O O O Hf O Hf Hf Hf O O O Hf O Hf Hf O O O Hf Hf O Hf O Hf O O Hf O O O Hf O Hf Hf Hf O Hf O O O Lu Dy O O O Dy O O O Dy O Lu O Lu O O O Dy Lu", "tags": "11000011000111110101000110110001100010001001010111000100100101010110100021211122221122221212212211122111121222221212111121122122212211111212211111111111111111111111", "positions_angstrom": [[5.502, 5.831, 15.635], [0.752, 1.142, 9.415], [7.84, 9.416, 5.816], [8.157, 5.403, 7.606], [1.144, 0.239, 6.063], [3.814, 4.537, 5.804], [6.746, 8.979, 10.501], [6.642, 0.981, 9.936], [5.002, 1.686, 6.339], [2.759, 5.348, 6.766], [5.724, 2.92, 5.593], [4.362, 10.168, 9.67], [3.512, 1.117, 11.738], [2.012, 2.097, 14.95], [5.078, 8.017, 13.729], [4.678, 1.135, 17.511], [7.448, 3.324, 9.114], [8.311, 9.027, 14.254], [1.737, 1.59, 8.185], [3.35, 9.047, 11.713], [8.158, 5.497, 5.978], [0.932, 2.723, 5.865], [3.029, 6.828, 6.185], [6.593, 4.248, 12.136], [8.139, 8.472, 11.261], [9.995, 9.21, 8.869], [9.486, 8.75, 10.332], [6.327, 4.45, 15.841], [6.322, 9.556, 6.382], [4.019, 7.942, 6.8], [8.679, 4.283, 8.656], [5.306, 5.739, 10.171], [7.997, 6.944, 11.591], [1.177, 5.092, 6.665], [6.14, 9.698, 8.0], [0.122, 8.522, 5.82], [3.967, 4.614, 11.967], [4.744, 5.787, 8.662], [5.435, 4.437, 6.047], [9.903, 0.354, 8.918], [5.355, 4.379, 11.184], [5.652, 0.36, 5.722], [0.051, 3.935, 6.443], [0.958, 4.482, 11.721], [9.838, 3.474, 7.838], [5.078, 3.133, 10.154], [8.956, 8.503, 7.856], [1.69, 0.095, 10.229], [3.195, 10.348, 10.792], [6.173, 2.35, 9.23], [4.578, 7.365, 8.237], [5.369, 8.294, 5.968], [9.338, 4.465, 5.489], [9.729, 0.761, 15.547], [8.583, 6.984, 5.578], [2.973, 9.179, 6.71], [2.838, 0.784, 14.629], [1.333, 9.26, 6.667], [5.412, 1.902, 7.884], [0.449, 2.392, 10.425], [9.041, 8.372, 6.234], [7.166, 9.64, 15.245], [1.845, 1.586, 6.565], [8.361, 1.637, 15.302], [5.596, 4.886, 7.609], [10.152, 3.727, 11.181], [5.979, 10.037, 9.559], [3.397, 1.702, 6.156], [8.274, 9.358, 12.652], [3.217, 5.222, 8.349], [0.969, 8.95, 8.224], [6.674, 5.241, 5.348], [6.919, 7.815, 22.837], [4.504, 2.551, 19.644], [0.375, 6.076, 23.21], [2.201, 4.664, 18.324], [0.689, 0.799, 19.084], [9.734, 2.448, 19.477], [2.817, 9.573, 23.258], [5.622, 9.564, 23.207], [3.135, 4.317, 21.434], [0.416, 4.328, 21.247], [0.431, 1.674, 15.06], [1.737, 2.508, 19.461], [2.818, 6.067, 23.252], [8.391, 0.818, 21.446], [6.917, 0.816, 22.834], [8.063, 9.569, 23.264], [0.502, 4.176, 19.163], [0.422, 0.819, 21.25], [7.519, 4.476, 14.701], [10.867, 2.58, 23.201], [3.141, 0.818, 21.442], [10.078, 6.087, 19.548], [5.672, 7.809, 21.249], [8.394, 7.822, 21.453], [3.155, 2.651, 17.992], [2.519, 5.88, 15.606], [2.5, 3.031, 16.14], [5.665, 4.314, 21.241], [2.811, 2.572, 23.252], [10.22, 5.715, 14.206], [5.984, 0.851, 15.841], [9.788, 0.571, 17.21], [3.391, 5.958, 17.314], [0.424, 7.834, 21.258], [4.539, 6.103, 19.555], [8.388, 4.324, 21.441], [4.256, 6.066, 21.724], [8.058, 2.569, 23.252], [9.506, 6.072, 21.737], [1.668, 4.321, 22.83], [5.884, 7.901, 15.595], [5.671, 0.811, 21.246], [5.925, 1.019, 13.769], [5.62, 6.06, 23.202], [5.865, 7.739, 19.119], [2.042, 3.181, 13.691], [5.873, 0.87, 19.171], [0.621, 7.954, 19.138], [5.616, 2.567, 23.2], [9.798, 7.986, 17.619], [7.054, 9.492, 19.419], [1.673, 7.822, 22.84], [1.668, 0.821, 22.835], [4.689, 7.662, 17.36], [4.257, 9.568, 21.729], [8.063, 6.065, 23.262], [9.501, 2.573, 21.727], [7.114, 6.083, 19.3], [0.373, 9.58, 23.221], [4.252, 2.568, 21.723], [2.158, 7.466, 18.012], [6.976, 2.636, 19.192], [4.555, 9.572, 19.483], [8.412, 9.481, 17.971], [2.246, 6.706, 12.921], [6.913, 4.316, 22.829], [1.542, 5.299, 13.998], [9.51, 9.572, 21.741], [3.142, 7.82, 21.446], [5.881, 4.388, 19.138], [4.746, 9.692, 15.756], [9.707, 9.667, 19.555], [1.733, 9.611, 19.381], [8.424, 5.722, 13.249], [4.058, 7.034, 12.157], [5.865, 2.906, 15.56], [9.655, 9.786, 14.84], [7.201, 7.894, 17.362], [3.265, 9.546, 17.707], [7.159, 4.492, 17.268], [9.84, 4.321, 17.552], [7.186, 0.639, 17.508], [4.234, 10.172, 13.539], [9.424, 4.664, 10.029], [7.347, 2.653, 13.55], [2.048, 0.885, 17.6], [8.665, 6.126, 17.783], [4.607, 4.236, 17.589], [7.936, 7.464, 14.528], [9.103, 3.322, 12.321], [8.47, 2.627, 17.626], [2.566, 3.047, 11.708]]}, "notes_on_the_results": {"known_limit": "Where our DFT code holds a lanthanide's 4f shell in the core, it uses pslibrary's PAW files with an added f projector. That projector was set by agreement with VASP, so a repeat in VASP isn't wholly independent. "}, "run_times": ["melt and quench of 2 cells with the learned potential PET-MAD, 64 runs (164 atoms): 3,044 to 5,144 s each on 4 vCPUs (AMD EPYC).", "r²SCAN relaxation in our DFT code, 128 runs (164 atoms): 127 to 1,263 s each on 16 vCPUs (AMD EPYC, Intel Xeon).", "HSE06 single point in our DFT code, 4 runs (164 atoms): 567 to 900 s each on 16 vCPUs (AMD EPYC)."]}